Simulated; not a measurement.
{"material": "monolayer GeS on Au(100)", "family": "contacts to monolayer semiconductors", "design": {"channel": "GeS", "contact": "Au", "face": "(100)"}, "system": "monolayer GeS on Au(100)", "channel": "GeS", "contact": "Au", "contact_structure": "fcc", "contact_face": "(100)", "method": "One unstrained sheet on a slab of the contact, relaxed in r²SCAN+rVV10 by our DFT code, with 0.1 eV of Gaussian smearing, from a structure that the learned potential PET-MAD had chosen and relaxed. The free sheet's HSE06 band edges, with spin–orbit shifts from r²SCAN in VASP, are placed by the electrostatic potential at the sheet's innermost atoms. The values are the cells' weighted mean.", "check_against_measurements": {"summary": "Against published spectra of 18 monolayers on clean conductors (such as those of Bruix et al.), hole barriers were 0.20 eV off (root mean square, and 0.64 at worst), and the change from one channel to another 0.13 eV off, while three monolayer transistors' electron barriers (Xing et al. and Liu et al.) were 0.16 to 0.63 eV under the calculated ones. The change from one contact to another is much less sure: in those spectra it was 0.23 eV off, no better than predicting no change (0.20), and in devices, mostly of thicker flakes that were calculated as one sheet, it was 0.34 eV off against 0.42, a gain that rests on one laboratory's series, with only 5 of 14 large calculated changes measured at half their size or more. One more measured contact gave no result, as its relaxation didn't settle. A later comparison, with one spectrum each of MoSSe, WSSe, PtTe₂, phosphorene, arsenene and PbI₂ (such as that of Sakano et al.), was worse: their hole barriers were 0.38 eV off (0.73 for phosphorene), and a change of channel 0.41 eV, against 0.73 for predicting none. Beyond those, only the dichalcogenides of Mo and W, PtSe₂, InSe and GaSe were compared. The other properties, the metallic compounds and most of the other contacts weren't.", "properties": {"electron barrier": {"bar": "missed, with an error of 0.23 eV in a change of contact in spectra, against 0.20 for predicting no change, though it met the bar in devices and, over all the spectra, for a change of channel", "least_change_taken_as_resolved": "0.45 eV"}, "hole barrier": {"bar": "missed, with an error of 0.23 eV in a change of contact in spectra, against 0.20 for predicting no change, though it met the bar in devices and, over all the spectra, for a change of channel", "least_change_taken_as_resolved": "0.45 eV"}}, "failed": {"a barrier's change between two contacts, against spectra": "an error in a change of 0.23 eV, against a bar of 0.40 and 0.20 for predicting no change, though it beat that against devices"}}, "limits": "This is an ideal, clean and static contact to an undoped sheet, unlike a metal that is evaporated straight onto one. The free sheet's edges are moved rigidly, which leaves out the contact's screening of the gap and the mixing of their states. Barriers read from transistors can be far lower. Only pure Fe, Co and Ni have spin, and no charge density wave is looked for. The sheet can shift one thin slab's work function by up to about 0.3 eV.", "caution": "Some of these results are doubtful; see the notes after them.", "definitions": "The electron barrier is the sheet's conduction edge less the Fermi level, and the hole barrier the Fermi level less its valence edge. The spacing is between the two facing planes of atoms. The work of separation parts the two without letting either relax.", "free_sheet": {"structure": "puckered", "lattice_A": [3.532, 4.607], "ionisation_energy_eV": 5.555, "electron_affinity_eV": 3.155}, "values": {"electron_barrier_eV": 1.077, "hole_barrier_eV": 1.323, "work_function_of_slab_underside_eV": 5.186, "vacuum_level_change_on_adding_sheet_eV": -0.774, "rigid_work_of_separation_J_per_m2": 1.02, "spacing_between_outer_planes_A": 2.503}, "cells": [{"contact_thickness": "5 planes", "contact_strains": [0.0019, -0.0337], "area_A2": 65.09, "weight": 0.5, "values": {"electron_barrier_eV": 1.071, "hole_barrier_eV": 1.329, "work_function_of_slab_underside_eV": 5.183, "vacuum_level_change_on_adding_sheet_eV": -0.773, "rigid_work_of_separation_J_per_m2": 1.03, "spacing_between_outer_planes_A": 2.501}, "largest_force_eV_per_A": 0.021, "structure_from_learned_potential": {"cell_A": [[3.532, 4.607, 0.0], [-10.597, 4.607, 0.0], [0.0, 0.0, 27.764]], "symbols": ["Ge", "Ge", "S", "S", "Ge", "Ge", "S", "S", "Ge", "Ge", "S", "S", "Ge", "Ge", "S", "S", "Au", "Au", "Au", "Au", "Au", "Au", "Au", "Au", "Au", "Au", "Au", "Au", "Au", "Au", "Au", "Au", "Au", "Au", "Au", "Au", "Au", "Au", "Au", "Au", "Au", "Au", "Au", "Au", "Au", "Au", "Au", "Au", "Au", "Au", "Au", "Au", "Au", "Au", "Au", "Au"], "positions_A": [[-4.023, 8.058, 17.943], [-2.292, 10.424, 20.764], [-4.042, 8.874, 20.343], [-2.283, 11.116, 18.444], [-0.558, 7.972, 18.054], [1.202, 10.407, 20.716], [-0.546, 8.81, 20.343], [1.22, 11.017, 18.385], [3.106, 3.53, 18.054], [4.851, 5.875, 20.733], [3.066, 4.32, 20.361], [4.844, 6.593, 18.379], [3.039, 8.093, 18.054], [4.806, 10.47, 20.734], [3.034, 8.885, 20.35], [4.816, 11.11, 18.394], [-0.089, -0.103, 15.693], [-2.196, 1.726, 15.494], [-4.32, 3.607, 15.578], [-6.629, 5.187, 15.583], [1.686, 2.184, 15.499], [-0.431, 4.07, 15.611], [-2.567, 5.873, 15.533], [-4.86, 7.487, 15.502], [-6.844, 7.198, 13.43], [1.546, 4.319, 13.43], [-0.662, 6.046, 13.43], [-6.403, 3.167, 13.43], [-8.61, 4.895, 13.43], [-0.221, 2.015, 13.43], [-2.429, 3.743, 13.43], [-4.636, 5.47, 13.43], [-6.623, 5.182, 11.285], [-8.831, 6.91, 11.285], [-0.442, 4.031, 11.285], [-2.649, 5.758, 11.285], [-4.857, 7.486, 11.285], [-7.065, 9.213, 11.285], [-2.208, 1.728, 11.285], [-4.416, 3.455, 11.285], [-6.403, 3.167, 9.13], [-8.61, 4.895, 9.13], [-0.221, 2.015, 9.13], [-2.429, 3.743, 9.13], [-4.636, 5.47, 9.13], [-6.844, 7.198, 9.13], [1.546, 4.319, 9.13], [-0.662, 6.046, 9.13], [-2.649, 5.758, 7.0], [-4.857, 7.486, 7.0], [0.0, 0.0, 7.0], [-2.208, 1.728, 7.0], [-4.416, 3.455, 7.0], [-6.623, 5.182, 7.0], [1.766, 2.303, 7.0], [-0.442, 4.031, 7.0]]}, "structure_after_dft": {"cell_A": [[3.532, 4.607, 0.0], [-10.597, 4.607, 0.0], [0.0, 0.0, 27.764]], "symbols": ["Ge", "Ge", "S", "S", "Ge", "Ge", "S", "S", "Ge", "Ge", "S", "S", "Ge", "Ge", "S", "S", "Au", "Au", "Au", "Au", "Au", "Au", "Au", "Au", "Au", "Au", "Au", "Au", "Au", "Au", "Au", "Au", "Au", "Au", "Au", "Au", "Au", "Au", "Au", "Au", "Au", "Au", "Au", "Au", "Au", "Au", "Au", "Au", "Au", "Au", "Au", "Au", "Au", "Au", "Au", "Au"], "positions_A": [[-4.064, 8.039, 17.953], [-2.302, 10.407, 20.749], [-4.072, 8.865, 20.376], [-2.3, 11.091, 18.415], [-0.586, 8.027, 18.004], [1.196, 10.404, 20.674], [-0.559, 8.798, 20.37], [1.204, 11.003, 18.31], [3.113, 3.561, 18.018], [4.839, 5.896, 20.67], [3.052, 4.339, 20.358], [4.842, 6.609, 18.284], [3.028, 8.154, 18.002], [4.787, 10.498, 20.653], [3.028, 8.877, 20.364], [4.797, 11.12, 18.275], [-0.105, -0.154, 15.589], [-2.204, 1.715, 15.454], [-4.355, 3.543, 15.486], [-6.605, 5.221, 15.487], [1.668, 2.15, 15.473], [-0.439, 4.027, 15.506], [-2.586, 5.845, 15.486], [-4.824, 7.514, 15.463], [-6.844, 7.198, 13.393], [1.546, 4.319, 13.393], [-0.662, 6.046, 13.393], [-6.403, 3.167, 13.393], [-8.61, 4.895, 13.393], [-0.221, 2.015, 13.393], [-2.429, 3.743, 13.393], [-4.636, 5.47, 13.393], [-6.623, 5.182, 11.294], [-8.831, 6.91, 11.294], [-0.442, 4.031, 11.294], [-2.649, 5.758, 11.294], [-4.857, 7.486, 11.294], [-7.065, 9.213, 11.294], [-2.208, 1.728, 11.294], [-4.416, 3.455, 11.294], [-6.403, 3.167, 9.199], [-8.61, 4.895, 9.199], [-0.221, 2.015, 9.199], [-2.429, 3.743, 9.199], [-4.636, 5.47, 9.199], [-6.844, 7.198, 9.199], [1.546, 4.319, 9.199], [-0.662, 6.046, 9.199], [-2.649, 5.758, 7.114], [-4.857, 7.486, 7.114], [0.0, 0.0, 7.114], [-2.208, 1.728, 7.114], [-4.416, 3.455, 7.114], [-6.623, 5.182, 7.114], [1.766, 2.303, 7.114], [-0.442, 4.031, 7.114]]}}, {"contact_thickness": "6 planes", "contact_strains": [0.0019, -0.0337], "area_A2": 65.09, "weight": 0.5, "values": {"electron_barrier_eV": 1.082, "hole_barrier_eV": 1.317, "work_function_of_slab_underside_eV": 5.188, "vacuum_level_change_on_adding_sheet_eV": -0.776, "rigid_work_of_separation_J_per_m2": 1.01, "spacing_between_outer_planes_A": 2.505}, "largest_force_eV_per_A": 0.024, "structure_from_learned_potential": {"cell_A": [[3.532, 4.607, 0.0], [-10.597, 4.607, 0.0], [0.0, 0.0, 29.915]], "symbols": ["Ge", "Ge", "S", "S", "Ge", "Ge", "S", "S", "Ge", "Ge", "S", "S", "Ge", "Ge", "S", "S", "Au", "Au", "Au", "Au", "Au", "Au", "Au", "Au", "Au", "Au", "Au", "Au", "Au", "Au", "Au", "Au", "Au", "Au", "Au", "Au", "Au", "Au", "Au", "Au", "Au", "Au", "Au", "Au", "Au", "Au", "Au", "Au", "Au", "Au", "Au", "Au", "Au", "Au", "Au", "Au", "Au", "Au", "Au", "Au", "Au", "Au", "Au", "Au"], "positions_A": [[-4.023, 8.064, 20.098], [-2.293, 10.43, 22.915], [-4.044, 8.882, 22.496], [-2.284, 11.122, 20.595], [-0.556, 7.974, 20.205], [1.202, 10.412, 22.87], [-0.546, 8.817, 22.491], [1.221, 11.024, 20.539], [3.105, 3.537, 20.206], [4.85, 5.884, 22.885], [3.066, 4.326, 22.516], [4.844, 6.598, 20.53], [3.039, 8.097, 20.205], [4.805, 10.475, 22.888], [3.033, 8.89, 22.503], [4.818, 11.114, 20.548], [-0.087, -0.1, 17.842], [-2.196, 1.726, 17.642], [-4.321, 3.608, 17.728], [-6.63, 5.188, 17.734], [1.688, 2.189, 17.647], [-0.432, 4.071, 17.761], [-2.568, 5.874, 17.686], [-4.86, 7.488, 17.654], [-6.844, 7.198, 15.581], [1.546, 4.319, 15.581], [-0.662, 6.046, 15.581], [-6.403, 3.167, 15.581], [-8.61, 4.895, 15.581], [-0.221, 2.015, 15.581], [-2.429, 3.743, 15.581], [-4.636, 5.47, 15.581], [-6.623, 5.182, 13.433], [-8.831, 6.91, 13.433], [-0.442, 4.031, 13.433], [-2.649, 5.758, 13.433], [-4.857, 7.486, 13.433], [-7.065, 9.213, 13.433], [-2.208, 1.728, 13.433], [-4.416, 3.455, 13.433], [-6.403, 3.167, 11.286], [-8.61, 4.895, 11.286], [-0.221, 2.015, 11.286], [-2.429, 3.743, 11.286], [-4.636, 5.47, 11.286], [-6.844, 7.198, 11.286], [1.546, 4.319, 11.286], [-0.662, 6.046, 11.286], [-2.649, 5.758, 9.131], [-4.857, 7.486, 9.131], [0.0, 0.0, 9.131], [-2.208, 1.728, 9.131], [-4.416, 3.455, 9.131], [-6.623, 5.182, 9.131], [1.766, 2.303, 9.131], [-0.442, 4.031, 9.131], [-2.429, 3.743, 7.0], [-4.636, 5.47, 7.0], [-6.844, 7.198, 7.0], [1.546, 4.319, 7.0], [-0.662, 6.046, 7.0], [-6.403, 3.167, 7.0], [-8.61, 4.895, 7.0], [-0.221, 2.015, 7.0]]}, "structure_after_dft": {"cell_A": [[3.532, 4.607, 0.0], [-10.597, 4.607, 0.0], [0.0, 0.0, 29.915]], "symbols": ["Ge", "Ge", "S", "S", "Ge", "Ge", "S", "S", "Ge", "Ge", "S", "S", "Ge", "Ge", "S", "S", "Au", "Au", "Au", "Au", "Au", "Au", "Au", "Au", "Au", "Au", "Au", "Au", "Au", "Au", "Au", "Au", "Au", "Au", "Au", "Au", "Au", "Au", "Au", "Au", "Au", "Au", "Au", "Au", "Au", "Au", "Au", "Au", "Au", "Au", "Au", "Au", "Au", "Au", "Au", "Au", "Au", "Au", "Au", "Au", "Au", "Au", "Au", "Au"], "positions_A": [[-4.058, 8.055, 20.09], [-2.302, 10.421, 22.891], [-4.072, 8.876, 22.518], [-2.296, 11.104, 20.555], [-0.583, 8.044, 20.147], [1.197, 10.418, 22.817], [-0.558, 8.81, 22.519], [1.208, 11.016, 20.452], [3.11, 3.566, 20.16], [4.834, 5.902, 22.816], [3.048, 4.341, 22.498], [4.84, 6.612, 20.435], [3.029, 8.159, 20.146], [4.786, 10.504, 22.793], [3.025, 8.885, 22.506], [4.798, 11.128, 20.418], [-0.096, -0.144, 17.727], [-2.204, 1.714, 17.591], [-4.358, 3.541, 17.621], [-6.611, 5.212, 17.632], [1.676, 2.161, 17.604], [-0.441, 4.025, 17.645], [-2.587, 5.842, 17.624], [-4.828, 7.505, 17.602], [-6.844, 7.198, 15.526], [1.546, 4.319, 15.526], [-0.662, 6.046, 15.526], [-6.403, 3.167, 15.526], [-8.61, 4.895, 15.526], [-0.221, 2.015, 15.526], [-2.429, 3.743, 15.526], [-4.636, 5.47, 15.526], [-6.623, 5.182, 13.422], [-8.831, 6.91, 13.422], [-0.442, 4.031, 13.422], [-2.649, 5.758, 13.422], [-4.857, 7.486, 13.422], [-7.065, 9.213, 13.422], [-2.208, 1.728, 13.422], [-4.416, 3.455, 13.422], [-6.403, 3.167, 11.321], [-8.61, 4.895, 11.321], [-0.221, 2.015, 11.321], [-2.429, 3.743, 11.321], [-4.636, 5.47, 11.321], [-6.844, 7.198, 11.321], [1.546, 4.319, 11.321], [-0.662, 6.046, 11.321], [-2.649, 5.758, 9.22], [-4.857, 7.486, 9.22], [0.0, 0.0, 9.22], [-2.208, 1.728, 9.22], [-4.416, 3.455, 9.22], [-6.623, 5.182, 9.22], [1.766, 2.303, 9.22], [-0.442, 4.031, 9.22], [-2.429, 3.743, 7.131], [-4.636, 5.47, 7.131], [-6.844, 7.198, 7.131], [1.546, 4.319, 7.131], [-0.662, 6.046, 7.131], [-6.403, 3.167, 7.131], [-8.61, 4.895, 7.131], [-0.221, 2.015, 7.131]]}}], "notes_on_the_results": {"notes": ["the sheet is chemically bound, by over 1 J/m², so mixed states may lie in its gap, and the barriers only say where the free sheet's edges would lie"]}, "run_times": ["starting structure from the learned potential PET-MAD, 2 runs (56 to 64 atoms): 34 to 60 s each on 16 vCPUs (AMD EPYC).", "r²SCAN+rVV10 relaxation in our DFT code, 2 runs (56 to 64 atoms): 218 to 299 s each on 16 vCPUs (AMD EPYC).", "r²SCAN+rVV10 single point in our DFT code, 2 runs (56 to 64 atoms): 137 to 187 s each on 16 vCPUs (AMD EPYC).", "r²SCAN+rVV10 single points on the whole and its two parts in our DFT code, 2 runs (56 to 64 atoms): 118 to 135 s each on 16 vCPUs (AMD EPYC)."]}